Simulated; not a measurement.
{"formula": "Ra4ZrRu3O12", "space_group": "R-3m", "property": "electric field gradients and quadrupole couplings", "method": {"name": "r²SCAN", "program": "dft", "known_error": "In our tests on 74 crystals, none a known magnet or with a U, 83 quadrupole couplings lay typically 10% from the measured ones, but small ones can be far off, and in four salts with nearly degenerate d orbitals Fe's Mössbauer splittings were mostly 1.6 to 3 times too large."}, "notes": ["The gradients are for atoms at rest. Vzz is the tensor's principal value of largest size. A coupling is the size of eQVzz/h, for the isotope's tabulated quadrupole moment Q (Stone, IAEA, INDC(NDS)-0833, 2021). A site's number counts its element's sites in the structure's order.", "We haven't compared a gradient at Ra1 and Ra2 with measurement, so the known error doesn't cover it.", "The gradients are those of the magnetic state, whose order, uneven filling of the orbitals or slight distortion can give a site a gradient or an asymmetry that the structure's symmetry forbids. Where it makes a site's atoms differ, the largest is given. An NQR line leaves out the hyperfine field of that order, which would split it.", "The values leave out spin–orbit coupling.", "The remaining notes are on the crystal's structure and ground state.", "Nearly all the compounds of Ra from which the hull is built are copies of like elements' compounds, so a missing competing phase is likelier than usual.", "The magnetic orders were compared without spin–orbit coupling, which is strong on Ru, and can change which is lowest.", "r²SCAN can choose the wrong magnetic order, or give one to a crystal that really has none."], "caution": "The crystal's structure or ground state is in some doubt; see the notes after the results.", "values": {"sites": {"Ra1": {"Vzz_1e21_V_per_m2": 9.83, "asymmetry": 0.05}, "Ra2": {"Vzz_1e21_V_per_m2": 3.24, "asymmetry": 0.07}, "Zr": {"Vzz_1e21_V_per_m2": 1.95, "asymmetry": 0.01, "isotope": "91Zr", "quadrupole_coupling_size_MHz": 8.3, "highest_NQR_line_MHz": 2.49}, "Ru1": {"Vzz_1e21_V_per_m2": 9.4, "asymmetry": 0.06, "isotope": "101Ru", "quadrupole_coupling_size_MHz": 105, "highest_NQR_line_MHz": 31.4}, "Ru2": {"Vzz_1e21_V_per_m2": -4.97, "asymmetry": 0.05, "isotope": "101Ru", "quadrupole_coupling_size_MHz": 55.3, "highest_NQR_line_MHz": 16.6}, "O1": {"Vzz_1e21_V_per_m2": -5.27, "asymmetry": 0.54, "Vzz_axis": "at right angles to c", "isotope": "17O", "quadrupole_coupling_size_MHz": 3.26, "highest_NQR_line_MHz": 0.931}, "O2": {"Vzz_1e21_V_per_m2": 5.69, "asymmetry": 0.13, "Vzz_axis": "along its bonds to Ru and Zr", "isotope": "17O", "quadrupole_coupling_size_MHz": 3.52, "highest_NQR_line_MHz": 1.05}}}, "structure": {"cell": {"a": 5.908, "c": 29.069}, "sites": [["Ra", "6c", 0, 0, 0.1286], ["Ra", "6c", 0, 0, 0.2873], ["Zr", "3a", 0, 0, 0], ["Ru", "3b", 0, 0, 0.5], ["Ru", "6c", 0, 0, 0.4124], ["O", "18h", 0.1516, 0.8484, 0.4555], ["O", "18h", 0.1638, 0.8362, 0.6258]], "relaxed_in": "r²SCAN", "starting_structure": "a guess, made by putting other elements into another crystal's structure, with its cell estimated from like compounds, by learned potentials and a fit to DFT's volumes"}, "ground_state": {"method": "r²SCAN", "program": "dft", "energy_above_hull_meV_per_atom": 0, "magnetic_order": "antiferromagnetic"}, "notes_on_the_results": {"notes": ["By Löwdin's projections, O1's p orbital along the axis of Vzz holds 1.71 electrons, and the two across it 1.59 each on average; O2's p orbital along the axis of Vzz holds 1.56 electrons, and the two across it 1.70 each on average. These counts move charge from anions to cations, so they compare only between sites with like neighbours, and to about 0.03 electron. In our tests an imbalance of under 0.2 electron followed the gradient poorly.", "The remaining notes are on the crystal's structure and ground state.", "Without a U, the gap in r²SCAN of a compound with moments on an open d shell can be several times too narrow."]}, "run_times": {"this_property": ["r²SCAN single point with electric field gradients (40 atoms, 100 k-points, spin-polarised): 3.5 min on 16 vCPUs (Intel Xeon).", "r²SCAN single point (40 atoms, 100 k-points, spin-polarised): 89 s on 16 vCPUs (AMD EPYC).", "Together these used 79 vCPU-minutes."]}}